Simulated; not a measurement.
{"formula": "CaGa2Cl8", "space_group": "C2/m", "property": "refractive index and optical absorption", "method": {"name": "r²SCAN+rVV10 by independent particles, moved to HSE06's gap, without excitons, local fields, phonons or spin–orbit coupling", "program": "dft", "known_error": "In our tests on 54 crystals with direct gaps over 1.2 eV, it missed the refractive index measured below the gap by 3% on average, while Abbe numbers were about a quarter too high, and absorption near the edge was often only half the measured."}, "notes": ["Local fields would lower the index and the absorption most for light polarised perpendicular to its chains.", "The onsets rest on HSE06's gap, which is too narrow in such halides, and leave out excitons, which lower a real edge and so take back part of that error. In our tests on five, that gap lay from 1.5 eV under the measured edge of absorption to 0.3 above it.", "The remaining notes are on the crystal's structure and ground state.", "The gap of a halide in r²SCAN+rVV10 is typically 25 to 35% too narrow, by our tests."], "caution": "The crystal's structure or ground state is in some doubt; see the notes after the results.", "structure": {"cell": {"a": 12.706, "b": 7.704, "c": 6.299, "beta": 98.7}, "sites": [["Ca", "2a", 0, 0, 0], ["Ga", "4i", 0.1939, 0, 0.6504], ["Cl", "4i", 0.1796, 0, 0.2967], ["Cl", "4i", 0.3601, 0, 0.7723], ["Cl", "8j", 0.1039, 0.2212, 0.7554]], "relaxed_in": "r²SCAN+rVV10", "starting_structure": "a calculated one from the Open Quantum Materials Database"}, "values": {"refractive_index_at_long_wavelengths": 1.69, "electronic_permittivity": 2.86, "refractive_index_at_589_nm": 1.71, "refractive_index_at_589_nm_by_polarisation": {"along b": 1.69, "at 23° from c": 1.71, "at 14° from a": 1.74}, "birefringence_at_long_wavelengths": 0.047, "birefringence_at_589_nm": 0.05, "abbe_number": 43, "onset_of_direct_absorption_at_1_per_μm_eV": 5.71, "onset_above_band_gap_eV": 0.08, "onset_of_direct_absorption_at_10_per_μm_eV": 6.39, "direct_absorption_at_589_nm_per_μm": 0, "efficiency_of_an_ideal_solar_cell_0.5_μm_thick_by_direct_absorption_percent": 0.0}, "ground_state": {"method": "r²SCAN+rVV10", "program": "dft", "energy_above_hull_meV_per_atom": 20, "magnetic_order": "none"}, "notes_on_the_results": {"notes": ["Every transition is moved up by 0.92 eV, which makes the least direct gap 5.63 eV, as in HSE06. That is also its band gap.", "The transition across r²SCAN+rVV10's least direct gap, at Γ, is allowed: its Kane energy 2|p|²/m is 1.12 eV, as a mean over polarisations. That is summed over the 2 transitions within about 0.03 eV of the lowest. Another strong transition lies only 0.10 eV higher, and isn't counted.", "Some polarisation reaches 1 per μm at 5.65 eV, and at 6.00 eV all of them do, a spread of 0.35 eV. The first polarisation lies along b and the last nearly perpendicular to the bc plane, 90° apart.", "Up to 13 eV, the mean ε₂, smoothed by 0.1 eV, has peaks of 4.5 at 9.1 eV and 4.1 at 11.0 eV.", "The remaining notes are on the crystal's structure and ground state.", "The crystal lies 20 meV per atom above another structure of this formula, one built by analogy with a form of EuAl₂Cl₈, in space group P2/c."]}, "run_times": {"this_property": ["HSE06 single point with band energies (11 atoms, 3×3×3 k-mesh, bands at 8 k-points): 10 s on 16 vCPUs (AMD EPYC).", "r²SCAN+rVV10 single point with independent-particle optics (11 atoms, 60 k-points, 106 bands, k·p interpolation between the k-points): 59 s on 4 vCPUs (Intel Xeon).", "r²SCAN+rVV10 single point with independent-particle optics (11 atoms, 60 k-points, 1 k-point for the optics, 36 empty bands): 30 s on 4 vCPUs (Intel Xeon).", "Together these used 8.6 vCPU-minutes."]}}